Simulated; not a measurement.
{"formula": "Y3Al5O12", "space_group": "Ia-3d", "property": "relaxed structure and ground state", "method": {"name": "HSEsol", "program": "dft", "in_general": "The crystal is relaxed with density functional theory in a plane-wave PAW code, using HSEsol, a hybrid of PBEsol with a quarter of exact exchange at short range, with spin. DFT starts from a learned potential's guess (PET-MAD or PET-OMat) where that lies near the starting structure, and from the starting structure too where the guess goes far. A few collinear magnetic orders are tried wherever a moment survives, and the relaxation keeps the starting symmetry unless such an order lowers it. All this is at 0 K, for perfectly ordered crystals, without zero-point energy, spin–orbit coupling, a Hubbard U or long-range dispersion forces. Here r²SCAN relaxes each crystal first and searches its magnetic orders. HSEsol then relaxes it again on a coarser k-mesh, and its energy is corrected to the usual mesh by the change that r²SCAN shows between the two. In HSE06, where we tested it, that leaves an error of about 2 meV per atom in an insulator, and up to 20 in a metal. Where both functionals give a crystal no moments and a gap of over 0.15 eV, and r²SCAN shows that the coarser mesh displaces its structure, that is corrected in the same way.", "caveats": ["HSEsol keeps HSE06's screening length, which HSE06's authors chose partly by its agreement with 13 solids' measured band gaps, and this crystal may have been among them."]}, "values": {"volume_Å3_per_atom": 10.57, "density_g_per_cm3": 4.66, "formation_energy_eV_per_atom": -3.517, "band_gap_eV": 6.2, "least_direct_gap_eV": 6.2, "magnetic_order": "none"}, "structure": {"cell": {"a": 11.915}, "sites": [["Y", "24c", 0.125, 0, 0.25], ["Al", "16a", 0, 0, 0], ["Al", "24d", 0.375, 0, 0.25], ["O", "96h", 0.0304, 0.051, 0.649]], "relaxed_in": "HSEsol", "starting_structure": "a measured one from the Crystallography Open Database", "before_relaxation": {"space_group": "Ia-3d", "cell": {"a": 12}, "sites": [["Y", "24c", 0.125, 0, 0.25], ["Al", "16a", 0, 0, 0], ["Al", "24d", 0.375, 0, 0.25], ["O", "96h", 0.0303, 0.0506, 0.6488]]}}, "measured": ["Measured at an unlisted temperature: a = 12.000 Å (Dobrzycki et al., Inorganic Chemistry, 2004; COD 4312143). The relaxed volume is 2.1% smaller. In the measured cell, the relaxed fractional coordinates put every atom within 0.01 Å of its measured place."], "notes_on_the_results": {"notes": ["Relaxed Y₃Al₅O₁₂: space group Ia-3d, 80 atoms in the primitive cell, 10.57 Å³ per atom, 4.66 g/cm³", "Neighbours: Y has 8 O (4 at 2.29 and 4 at 2.42 Å). Al1 has 6 O at 1.91 Å [AlO₆ octahedron, angles 87 to 93°]. Al2 has 4 O at 1.76 Å [AlO₄ tetrahedron, angles 100 to 114°]. O has 2 Al at 1.76 and 1.91 Å (130° apart) and 2 Y at 2.29 and 2.42 Å. The shortest Y–Al distance is 2.98 Å, Al–Al 3.33 Å and Y–Y 3.65 Å.", "Formation energy: −3.517 eV per atom, from hcp Y (space group P6_3/mmc, ferromagnetic in the lowest state that our search found in HSEsol, unlike the real metal), fcc Al (space group Fm-3m) and O₂ molecules.", "Magnetism: no moments.", "r²SCAN had relaxed the crystal to 10.83 Å³ per atom.", "Band gap (HSEsol): 6.20 eV, direct, at Γ. On this structure r²SCAN's gap is 5.17 eV, and direct."]}, "run_times": {"this_calculation": ["The learned potential PET-MAD, first guess at the structure, which DFT may not use (80 atoms): 15 s on 4 vCPUs (AMD EPYC).", "r²SCAN single point, 3 runs (80 atoms): from 12 s (3×3×3 k-mesh, spin-polarised) to 25 s (4×4×4 k-mesh) on 16 vCPUs, summing to 51 s.", "r²SCAN single point (80 atoms, 2×2×2 k-mesh): 28 s on 4 vCPUs (Intel Xeon).", "r²SCAN relaxation (80 atoms, 3×3×3 k-mesh, 5 steps): 9 s on 16 vCPUs (AMD EPYC).", "HSEsol relaxation (80 atoms, 2×2×2 k-mesh, 5 steps): 4.3 min on 32 vCPUs (AMD EPYC).", "r²SCAN single point with band energies, 3 runs (80 atoms, 3×3×3 k-mesh): from 10 s to 22 s (both of those: bands at 8 k-points) on 16 vCPUs, summing to 53 s.", "HSEsol single point (80 atoms, 2×2×2 k-mesh): 2.7 min on 16 vCPUs (AMD EPYC).", "Together these used 3.5 vCPU-hours."]}}